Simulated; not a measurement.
{"formula": "Mg2FeH6", "space_group": "Fm-3m", "property": "band gap under pressure", "method": {"name": "r²SCAN, from cells of slightly less and more volume with the shape and atoms relaxed, at 0 K", "program": "dft", "known_error": "In our tests of r²SCAN on nine mostly stiff crystals without moments, the gap's dE/d ln V was on average 1.0 eV from the measured one and its dE/dP 7 meV per GPa, though a soft crystal's error per GPa can be many times that."}, "notes": ["The remaining notes are on the crystal's structure and ground state.", "The gap in r²SCAN is typically 20 to 30% too narrow, by our tests."], "caution": "Some of these results are doubtful; see the notes after them.", "values": {"gap_slope_with_pressure_meV_per_GPa": 11.0, "gap_slope_with_log_volume_eV": -0.94, "least_direct_gap_slope_with_log_volume_eV": -0.94, "hydrostatic_bulk_modulus_GPa": 85.4}, "structure": {"cell": {"a": 6.359}, "sites": [["Mg", "8c", 0.25, 0.25, 0.25], ["Fe", "4a", 0, 0, 0], ["H", "24e", 0.243, 0, 0]], "relaxed_in": "r²SCAN", "starting_structure": "a measured one, of the deuterated compound, from the Crystallography Open Database"}, "measured": ["The measured bulk modulus is 75.4 GPa, by high-pressure X-ray diffraction, on a powder (George et al., International Journal of Hydrogen Energy, 2009).", "A bulk modulus that is fitted to volumes under pressure depends on how fast the fit lets it rise with pressure, and can be off by several per cent. At room temperature it also tends to lie below its value at 0 K."], "ground_state": {"method": "r²SCAN", "program": "dft", "energy_above_hull_meV_per_atom": 0, "band_gap_eV": 2.48, "magnetic_order": "none"}, "notes_on_the_results": {"notes": ["With 2% less and more volume (steps of 0.02 in ln V), and the shape and atoms relaxed, the pressure changes by +1.78 and −1.63 GPa, which is a bulk modulus of 85.4 GPa.", "The r²SCAN gap changes by +19 meV when squeezed and by −18 meV when stretched, so dE/d ln V is −0.94 eV and dE/dP is 11.0 meV per GPa.", "The gap stays direct, so the least direct gap has nearly the same slope.", "A slope of under 1 eV in the volume is within the method's error, so even its sign is unsure."]}, "run_times": {"this_property": ["r²SCAN relaxation in a fixed cell, 3 runs (9 atoms, 9×9×9 k-mesh): from 5 s (1 step) to 8 s (3 steps) on 4 vCPUs (AMD EPYC), summing to 20 s.", "r²SCAN single point with band energies, 3 runs (9 atoms, 5×5×5 k-mesh, bands at 33 k-points): 5 s each on 4 vCPUs (AMD EPYC), summing to 15 s.", "Together these used 2.3 vCPU-minutes."]}}